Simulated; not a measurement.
{"formula": "YScWO6", "space_group": "P-31c", "property": "effective masses", "method": {"name": "r²SCAN without spin–orbit coupling or phonons, as the bare bands' conductivity masses, averaged over each edge's carriers at 300 K", "program": "The DFT code and BoltzTraP2 26.3.1"}, "notes": ["A carrier's mass is the harmonic mean over directions.", "The distance to the next band is the least at one k-point, among the states within 0.1 eV of the edge.", "Spin–orbit coupling on its heavy atoms can change the masses markedly.", "The remaining notes are on the crystal's structure and ground state.", "In a wide-gap oxide of Ti, V, Nb, Ta, Mo or W, the gap in r²SCAN is typically 0 to 15% below the measured edge of absorption, by our tests.", "With spin–orbit coupling a gap in r²SCAN is usually too narrow, so it needn't be nearer the real one than the gap without."], "caution": "Some of these results are doubtful; see the notes after them.", "values": {"electron_mass_mₑ": 3.3, "electron_density_of_states_mass_mₑ": 7.6, "effective_density_of_conduction_states_at_300_K_per_cm3": 5.2e+20, "conduction_bottom_at": "M", "distance_to_the_next_conduction_band_eV": 0.02, "hole_mass_mₑ": 4.6, "hole_masses_by_direction_mₑ": {"in the ab plane": 6.6, "along c": 2.9}, "hole_density_of_states_mass_mₑ": 14, "effective_density_of_valence_states_at_300_K_per_cm3": 1.3e+21, "valence_top_at": "M", "distance_to_the_next_valence_band_eV": 0.0}, "structure": {"cell": {"a": 5.259, "c": 9.581}, "sites": [["Y", "2b", 0, 0, 0], ["Sc", "2c", "1/3", "2/3", 0.25], ["W", "2d", "2/3", "1/3", 0.25], ["O", "12i", 0.0248, 0.3685, 0.6385]], "relaxed_in": "r²SCAN", "starting_structure": "a calculated one from the Alexandria database"}, "ground_state": {"method": "r²SCAN", "program": "dft", "energy_above_hull_meV_per_atom": 33, "magnetic_order": "none"}, "notes_on_the_results": {"notes": ["With spin–orbit coupling the conduction bottom is at Γ, so the electrons' masses may differ from these."], "on_the_method": {"known_error": "We have no test on bands as narrow as its electrons' and holes', whose masses depend strongly on the functional, and whose real carriers often hop as small polarons."}}, "run_times": {"this_property": ["r²SCAN single point with band energies, 2 runs (18 atoms, 48 k-points): 9 s (bands at 1 k-point) and 17 s (bands at 40 k-points) on 4 vCPUs (AMD EPYC).", "r²SCAN single point with band energies, 4 runs (18 atoms, 48 k-points): from 16 s (bands at 247 k-points) to 22 s (bands at 320 k-points) on 16 vCPUs (AMD EPYC), summing to 79 s.", "BoltzTraP2, band interpolation and Boltzmann transport (18 atoms, 13 bands, 516 irreducible k-points): 12 s on 4 vCPUs (Intel Xeon).", "Together these used 24 vCPU-minutes."]}}